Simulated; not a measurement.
{"formula": "Mn4GeSiC2", "space_group": "P-6m2", "property": "altermagnetism and spin splitting", "method": {"name": "r²SCAN", "program": "dft", "known_error": "Its classing of a given order agreed with a second analysis for all 137 antiferromagnets in our tests, and r²SCAN overstated the largest splitting by 40% in the one metal that we set against photoemission (Yang et al., arXiv:2405.12575)."}, "notes": ["The remaining notes are on the crystal's structure and ground state.", "r²SCAN can give a metal moments that are too large, or that the real one lacks, and can choose the wrong order."], "structure": {"cell": {"a": 2.922, "c": 11.799}, "sites": [["Mn", "2g", 0, 0, 0.3423], ["Mn", "2h", "1/3", "2/3", 0.165], ["Ge", "1a", 0, 0, 0], ["Si", "1d", "1/3", "2/3", 0.5], ["C", "2i", "2/3", "1/3", 0.2525]], "relaxed_in": "r²SCAN", "starting_structure": "a calculated one from the Open Quantum Materials Database"}, "values": {"is_altermagnet": true, "largest_spin_moment_within_a_sphere_μB": 2.04, "wave_type": "g", "mean_splitting_in_the_top_1_eV_of_filled_states_eV": 0.006, "mean_splitting_in_the_bottom_1_eV_of_empty_states_eV": 0.022, "largest_splitting_in_those_filled_states_eV": 0.048, "largest_spin_polarisation_of_a_current_percent": 0, "is_clearly_below_other_sorts_of_order": null, "best_other_order_less_best_altermagnet_meV_per_magnetic_atom": 14}, "ground_state": {"method": "r²SCAN", "program": "dft", "energy_above_hull_meV_per_atom": 105, "magnetic_order": "antiferromagnetic"}, "notes_on_the_results": {"notes": ["In the calculated order, spins are opposed in all of the Mn1–Mn2 pairs at 2.69 Å and in none of the Mn1–Mn1 pairs at 2.92 Å. An element's sites are numbered as they come in the structure. The real crystal's pattern can be another.", "It is an altermagnet, of g-wave type. No translation or inversion takes one spin's atoms to the other's, but a sixfold rotoinversion does. So the two spins' bands are split, with a sign that changes across four surfaces through Γ. Of the orders that were searched, the best that isn't an altermagnet lies 14 meV per Mn higher. That compares the best order of each sort on the structure and k-points of the search's rougher runs, and so leaves out what each gains by relaxing. An order that alternates from cell to cell is no altermagnet. For each of the 3 distinct ways to double the cell, the one that is most like this order was also run, with no atom moved from this order's own relaxed structure. The lowest of those, which alternates across the (001) planes, lies 27 meV per Mn higher. The energy that is given for the best other order counts the lowest of the doubled cells too.", "The splittings leave out spin–orbit coupling, and are between each band and the same band of the other spin at its k-point. A mean splitting is over a mesh of 1,009 k-points that is skewed to keep off the planes where symmetry allows no splitting. The largest splitting found in the top 1 eV of the filled states is 0.048 eV, between −0.97 and −0.93 eV from the Fermi level, at a point near k = (0.29, 0.03, 0.22). Bands are paired in order of energy, which understates a splitting where they cross. By its symmetry, a current is unpolarised in every direction. Here k is in the reciprocal axes of the conventional cell."]}, "run_times": {"this_property": ["r²SCAN single point with band energies (8 atoms, 1,445 k-points, bands at 504 k-points, spin-polarised): 51 s on 16 vCPUs (Intel Xeon).", "r²SCAN single point (8 atoms, 784 k-points, spin-polarised): 41 s on 4 vCPUs (Intel Xeon).", "r²SCAN single point, 3 runs (16 atoms, 392 k-points, spin-polarised): 7 to 13 s each on 16 vCPUs (AMD EPYC), summing to 33 s.", "Together these used 25 vCPU-minutes."]}}